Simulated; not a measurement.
{"formula": "Ba6ZnGa3", "space_group": "P2_1/m", "property": "electric field gradients and quadrupole couplings", "method": {"name": "r²SCAN", "program": "dft", "known_error": "In our tests on 74 crystals, 83 quadrupole couplings of various elements lay typically 10% from the measured ones, and within 25% four times in five, though small ones can be far off."}, "notes": ["The gradients are for atoms at rest. Vzz is the tensor's principal value of largest size. A coupling is the size of eQVzz/h, for the isotope's tabulated quadrupole moment Q (Stone, IAEA, INDC(NDS)-0833, 2021). A site's number counts its element's sites in the structure's order."], "caution": "Some of these results are doubtful; see the notes after them.", "structure": {"cell": {"a": 10.214, "b": 5.726, "c": 13.646, "beta": 112.65}, "sites": [["Ba", "2e", 0.0306, 0.25, 0.4139], ["Ba", "2e", 0.236, 0.25, 0.9883], ["Ba", "2e", 0.3846, 0.25, 0.369], ["Ba", "2e", 0.3569, 0.25, 0.6465], ["Ba", "2e", 0.6709, 0.25, 0.1714], ["Ba", "2e", 0.8316, 0.25, 0.8384], ["Zn", "2e", 0.5329, 0.25, 0.9079], ["Ga", "2e", 0.0493, 0.25, 0.7104], ["Ga", "2e", 0.7483, 0.25, 0.5397], ["Ga", "2e", 0.9966, 0.25, 0.1501]], "relaxed_in": "r²SCAN", "starting_structure": "a guess, made by putting other elements into a known structure and scaling its cell"}, "values": {"sites": {"Ba1": {"Vzz_1e21_V_per_m2": 9.21, "asymmetry": 0.31, "isotope": "137Ba", "quadrupole_coupling_size_MHz": 52.5, "highest_NQR_line_MHz": 26.7}, "Ba2": {"Vzz_1e21_V_per_m2": -2.21, "asymmetry": 0.24, "isotope": "137Ba", "quadrupole_coupling_size_MHz": 12.6, "highest_NQR_line_MHz": 6.36}, "Ba3": {"Vzz_1e21_V_per_m2": -5.25, "asymmetry": 0.85, "isotope": "137Ba", "quadrupole_coupling_size_MHz": 30.0, "highest_NQR_line_MHz": 16.7}, "Ba4": {"Vzz_1e21_V_per_m2": -1.06, "asymmetry": 0.14, "isotope": "137Ba", "quadrupole_coupling_size_MHz": 6.03, "highest_NQR_line_MHz": 3.02}, "Ba5": {"Vzz_1e21_V_per_m2": 5.36, "asymmetry": 0.95, "isotope": "137Ba", "quadrupole_coupling_size_MHz": 30.6, "highest_NQR_line_MHz": 17.4}, "Ba6": {"Vzz_1e21_V_per_m2": -8.75, "asymmetry": 0.37, "isotope": "137Ba", "quadrupole_coupling_size_MHz": 50.0, "highest_NQR_line_MHz": 25.5}, "Zn": {"Vzz_1e21_V_per_m2": 2.53, "asymmetry": 0.36, "isotope": "67Zn", "quadrupole_coupling_size_MHz": 7.48, "highest_NQR_line_MHz": 2.19}, "Ga1": {"Vzz_1e21_V_per_m2": 4.2, "asymmetry": 0.45, "Vzz_axis": "along b", "isotope": "69Ga", "quadrupole_coupling_size_MHz": 17.3, "highest_NQR_line_MHz": 8.97}, "Ga2": {"Vzz_1e21_V_per_m2": -4.41, "asymmetry": 0.38, "Vzz_axis": "along b", "isotope": "69Ga", "quadrupole_coupling_size_MHz": 18.2, "highest_NQR_line_MHz": 9.33}, "Ga3": {"Vzz_1e21_V_per_m2": -5.68, "asymmetry": 0.74, "Vzz_axis": "at 65° to its shortest bond (to Ba)", "isotope": "69Ga", "quadrupole_coupling_size_MHz": 23.5, "highest_NQR_line_MHz": 12.8}}}, "ground_state": {"method": "r²SCAN", "program": "dft", "energy_above_hull_meV_per_atom": 93, "magnetic_order": "none"}, "notes_on_the_results": {"notes": ["By Löwdin's projections, Ga1's p orbital along the axis of Vzz holds 0.61 electrons, and the two across it 0.71 each on average; Ga2's p orbital along the axis of Vzz holds 0.79 electrons, and the two across it 0.73 each on average; Ga3's p orbital along the axis of Vzz holds 0.82 electrons, and the two across it 0.64 each on average. These counts move charge from anions to cations, so they compare only between sites with like neighbours, and to about 0.03 electron. In our tests an imbalance of under 0.2 electron followed the gradient poorly.", "At Ba1, Ba2, Ba3, Ba4, Ba5, Ba6 and Zn, a coarser mesh of k-points may change the gradient by up to a quarter, or by 0.04 × 10²¹ V/m² where it is small.", "Where the asymmetry is near 1, Vzz's sign and axis say little.", "The remaining notes are on the crystal's structure and ground state.", "Started from a learned potential's guess instead, DFT relaxes the crystal into another form, with space group P2_1/m and 41.81 Å³ per atom, which is 21 meV per atom lower, and which the energy above the hull doesn't count."]}, "run_times": {"this_property": ["r²SCAN single point with electric field gradients, 2 runs (20 atoms): 27 s (120 k-points) and 49 s (280 k-points) on 16 vCPUs (AMD EPYC).", "r²SCAN single point (20 atoms, 120 k-points): 47 s on 16 vCPUs (AMD EPYC).", "Together these used 33 vCPU-minutes."]}}